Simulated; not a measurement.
{"formula": "Zr3TiZn8", "space_group": "R3m", "property": "magnetic moments under pressure", "method": {"name": "r²SCAN, from cells of slightly less and more volume with the shape and atoms relaxed, at 0 K", "program": "dft", "known_error": "In our tests of r²SCAN on three strongly magnetic metals, the net moment's fall with pressure was within 12% of the measured one in two of them, but three times too small in YFe₂, and in 29 crystals whose d ln m/d ln V was 1 or more, another meta-GGA found no magnetic order in half, and typically differed by a factor of two in the rest."}, "notes": ["The remaining notes are on the crystal's structure and ground state.", "r²SCAN can give a metal moments that are too large, or that the real one lacks, and can choose the wrong order."], "values": {"log_moment_slope_with_log_volume": 0.53, "hydrostatic_bulk_modulus_GPa": 114}, "structure": {"cell": {"a": 5.154, "c": 25.272}, "sites": [["Zr", "3a", 0, 0, 0], ["Zr", "3a", 0, 0, 0.1264], ["Zr", "3a", 0, 0, 0.5036], ["Ti", "3a", 0, 0, 0.6267], ["Zn", "3a", 0, 0, 0.3142], ["Zn", "3a", 0, 0, 0.814], ["Zn", "9b", 0.167, 0.833, 0.3968], ["Zn", "9b", 0.1665, 0.8335, 0.8981]], "relaxed_in": "r²SCAN", "starting_structure": "a calculated one from the Materials Project"}, "ground_state": {"method": "r²SCAN", "program": "dft", "energy_above_hull_meV_per_atom": 2, "magnetic_order": "ferromagnetic"}, "notes_on_the_results": {"notes": ["With 2% less and more volume (steps of 0.02 in ln V), and the shape and atoms relaxed, in the same magnetic order, the pressure changes by +2.37 and −2.18 GPa, which is a bulk modulus of 114 GPa. Each 1% of volume changes a by 0.33% and c by 0.34%.", "The integral of the spin density's size, which is 0.42 μB per atom, changes by −1.07% when squeezed and by +1.04% when stretched, so d ln m/d ln V is 0.53. The net moment changes by −0.047 and +0.044 μB per formula unit."]}, "run_times": {"this_property": ["r²SCAN relaxation in a fixed cell, 5 runs (12 atoms, 500 k-points, spin-polarised): from 27 s (1 step) to 49 s (3 steps) on 16 vCPUs, summing to 3.0 min."]}}